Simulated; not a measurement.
{"formula": "SrCoCl4", "space_group": "I4_1/a", "property": "refractive index and optical absorption", "method": {"name": "r²SCAN+U+rVV10 by independent particles, moved to HSE06's gap, without excitons, local fields, phonons or spin–orbit coupling", "program": "dft", "known_error": "We have no test on magnets, and in our tests on 54 other crystals with direct gaps over 1.2 eV, it missed the refractive index measured below the gap by 3% on average."}, "notes": ["In a magnet one shift for all transitions is crude, and those within an ion's own shell, which colour many such crystals, are missing.", "The onsets share the error of HSE06's gap. In our tests on 44 magnetic insulators of 3d metals, HSE06 missed the measured gap, mostly an edge of absorption, by 0.7 eV on average, and was usually too wide.", "Coordinates of k are in the reciprocal axes of the conventional cell.", "The remaining notes are on the crystal's structure and ground state.", "In our tests on five chlorides and bromides, the gap in r²SCAN with a U was up to 1.5 eV too narrow.", "r²SCAN+U+rVV10 can choose the wrong magnetic order, or give one to a crystal that really has none."], "structure": {"origin_choice": 2, "cell": {"a": 6.491, "c": 14.219}, "sites": [["Sr", "4a", 0, 0.25, 0.125], ["Co", "4b", 0, 0.25, 0.625], ["Cl", "16f", 0.16, 0.0075, 0.2921]], "relaxed_in": "r²SCAN+U+rVV10 (U = 2.3 eV on Co)", "starting_structure": "a calculated one, made by putting other elements into a structure from the Materials Project or the Crystallography Open Database and relaxing it with the learned potential PET-OMat"}, "values": {"refractive_index_at_long_wavelengths": 1.76, "electronic_permittivity": 3.08, "refractive_index_at_589_nm": 1.78, "refractive_index_at_589_nm_by_polarisation": {"across c": 1.79, "along c": 1.77}, "birefringence_at_long_wavelengths": 0.016, "birefringence_at_589_nm": 0.018, "abbe_number": 40, "onset_of_direct_absorption_at_1_per_μm_eV": 4.78, "onset_above_band_gap_eV": 0.0, "onset_of_direct_absorption_at_10_per_μm_eV": 4.82, "direct_absorption_at_589_nm_per_μm": 0, "efficiency_of_an_ideal_solar_cell_0.5_μm_thick_by_direct_absorption_percent": 0.0}, "ground_state": {"method": "r²SCAN+U+rVV10", "program": "dft", "energy_above_hull_meV_per_atom": 24, "magnetic_order": "antiferromagnetic"}, "notes_on_the_results": {"notes": ["Every transition is moved up by 1.05 eV, which makes the least direct gap 4.78 eV, as in HSE06. That is also its band gap.", "The transition across r²SCAN+U+rVV10's least direct gap, at the zone-boundary point k = (0.5, 0.5, 0), is weak: its Kane energy 2|p|²/m is 0.08 eV, as a mean over polarisations (0.12 across c and 0.00 along c). No transition at that point up to 3.0 eV higher has a mean Kane energy of 1 eV. But absorption is strong just above that gap, so the transition across the least direct gap doesn't describe the edge.", "Some polarisation reaches 1 per μm at 4.78 eV, and at 4.89 eV all of them do, a spread of 0.12 eV. By axis, it is first reached at 4.78 eV across c and 4.89 eV along c.", "Up to 12 eV, the mean ε₂, smoothed by 0.1 eV, has peaks of 0.94 at 5.6 eV and 4.7 at 10.2 eV."]}, "run_times": {"this_property": ["HSE06 single point with band energies (12 atoms, 16 k-points, bands at 4 k-points, spin-polarised): 48 s on 16 vCPUs (Intel Xeon).", "r²SCAN+U+rVV10 single point with independent-particle optics (12 atoms, 128 k-points, 130 bands, k·p interpolation between the k-points, spin-polarised): 70 s on 16 vCPUs (Intel Xeon).", "r²SCAN+U+rVV10 single point with independent-particle optics (12 atoms, 128 k-points, 1 k-point for the optics, 48 empty bands, spin-polarised): 41 s on 16 vCPUs (AMD EPYC).", "Together these used 42 vCPU-minutes."]}}